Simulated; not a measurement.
{"fragment": "CCCC", "formula": "C4", "face": "Mo(321)", "about": "Part of a survey of atoms and small clusters of C, B, Si and P, some with N or O, which a precursor or co-reactant might leave in the thermal atomic layer deposition of Mo on itself. The slab was cut from the crystal at rev-vdW-DF2's lattice (a = 3.149 Å), and is 8.2 Å thick, with its lowest 45% of atoms held. It has narrow (110) terraces, between close-packed steps. In rev-vdW-DF2's tests of this slab with Cl, CO and an adatom, a finer k-mesh than the energies' moved an energy of adsorption by up to 0.02 eV (0.9%), a wider cell (where the site was the same) by 0.010 eV (0.5%), and more held layers by 0.007 eV (0.4%), where the percentages are of those energies' mean size.", "method": "Plane-wave PAW DFT. rev-vdW-DF2 made the structures and vibrations, from starts that learned potentials proposed, and r²SCAN+rVV10, optB88-vdW and RPBE are single points on those structures. optB88-vdW is close kin to rev-vdW-DF2, so their agreement shows little, and RPBE has no dispersion, so it binds large fragments too weakly. A star marks what is adsorbed. Each fragment is alone in its cell on a clean face, where a film that grows is crowded and rough. Energies are electronic, with no zero-point energy unless they say so. The slab is Mo66, with its lowest 30 atoms held, in a cell of 1.11 nm² by 22.5 Å, with a dipole correction. Its k-mesh is 2×2 shifted for structures and 3×3 for energies, which are extrapolated from a Gaussian smearing of 0.2 eV. Each energy had a search for lower electronic states. rev-vdW-DF2's also tested for a magnet, and the other methods have spin only where it found one. Free molecules and solids were relaxed in rev-vdW-DF2 too, in cells and meshes of their own, and each method has one cutoff for them and the slab. Atoms count as bonded within 1.22 times the sum of their covalent radii plus 0.1 Å, and hollows of different stacking aren't told apart. Wavenumbers are with the slab held still, so by the reduced mass the stretch of a bond to one of its atoms is too low, by up to about half where that atom is much the lighter.", "search": "The learned potential PET-MAD relaxed 112 starts, which were made by docking it at random sites. It then tried 64 changes to the lowest. Another learned potential relaxed 144 more starts. DFT relaxed 2 of the proposed structures.", "known_errors": ["Against 9 binding energies of H, O and small molecules on Ru, Rh and Ir, derived from measurements, the mean absolute error was 0.33 eV (29% of the mean size) in rev-vdW-DF2, 0.49 (43%) in r²SCAN+rVV10, 0.33 (29%) in optB88-vdW and 0.29 (25%) in RPBE. In rev-vdW-DF2, all of them were too strong. RPBE's error is mostly that of NH₃ and two alkanes, which it binds too weakly or not at all. In rev-vdW-DF2, 7 differences between them of over 0.2 eV (0.61 on average) were 25% off, and 100% had the right sign. So rev-vdW-DF2 missed our pass mark (0.2 eV and 25%, with differences under 50% off and 85% right in sign). Trends between faces are barely tested. No measured case had a halogen, a precursor or a large ligand, or was on Mo or a compound.", "No measured case had B, Si, P, a bare cluster or a C–C scission, and the error in an energy of formation grows with each atom.", "A random 75 early fragments were searched again, about three times as hard and from another seed. In rev-vdW-DF2 that found a state over 0.1 eV lower (3% of a mean formation energy) in 6 of them, by at most 0.8 eV. The larger ones among them had had about 50 to 65 starts on PET-MAD, where later ones have 112."], "formation_energy_eV": {"reaction": "4 CH4(g) → CCCC* + 8 H2(g)", "rev-vdW-DF2": 4.35, "r²SCAN+rVV10": 4.87, "optB88-vdW": 4.6, "RPBE": 5.75, "range": "1.40 eV, 29% of their mean size (0.52 eV without RPBE)", "signs": "agree"}, "formation_energy_per_atom_eV": {"rev-vdW-DF2": 1.09, "r²SCAN+rVV10": 1.22, "optB88-vdW": 1.15, "RPBE": 1.44}, "in_rev-vdW-DF2": {"bonded": "C to 3 Mo (×2); C to 4 Mo (×2)", "bonds_to_the_slab_Å": {"C1–Mo(s)": [2.11, 2.14, 2.22], "C2–Mo(s)": [2.25, 2.36, 2.39, 2.42], "C3–Mo(s)": [2.21, 2.22, 2.33], "C4–Mo(s)": [2.14, 2.22, 2.23, 2.26]}, "own_bonds_Å": {"C1–C2": 1.4, "C2–C3": 1.47, "C3–C4": 1.45}, "bader_charge_e": -2.54, "bader_charges_e": {"C1": -0.7, "C2": -0.55, "C3": -0.47, "C4": -0.82}, "work_function_eV": {"clean": 4.45, "with_it": 4.58}, "d_band_centre_of_the_bonded_atoms_when_clean_eV": -0.2, "largest_move_of_a_slab_atom_Å": 0.18, "wavenumbers_cm-1": "166 312 334 388 413 445 492 508 558 751 1043 1276", "poses_and_their_eV_above_it_on_the_structures_mesh": [["C to 3 Mo (×2); C to 4 Mo (×2)", 0.0], ["C to 3 Mo (×3); C to 4 Mo", 0.08]], "structure_Å": "C1 0.00 0.00 0.39; C2 0.28 -1.37 0.33; C3 0.80 -2.71 0.63; C4 2.12 -3.08 0.18; Mo(s) -1.17 -0.58 -1.41; Mo(s) 1.83 0.07 -0.72; Mo(s) -0.21 1.87 -0.56; Mo(s) 0.89 -2.43 -1.56; Mo(s) -1.29 -3.19 0.07; Mo(s) 0.86 -4.96 0.02; Mo(s) 2.91 -4.37 -1.45; Mo(s) 3.73 -1.93 -0.65"}, "run_times": ["a search for a fragment's poses with the learned potential PET-MAD (70 atoms): 436 s on 16 vCPUs (Intel Xeon).", "relaxations with a learned potential, and not DFT (70 atoms): 18 s on one shared H100.", "rev-vdW-DF2 relaxation of a slab, 3 runs (66 to 70 atoms): 29 to 187 s each on 16 vCPUs (AMD EPYC).", "rev-vdW-DF2 single point on a slab, with a search for lower electronic states, 4 runs (66 to 70 atoms): 15 to 1,328 s each on 16 vCPUs (AMD EPYC, Intel Xeon).", "r²SCAN+rVV10 single point on a slab, with a search for lower electronic states, 2 runs (66 to 70 atoms): 109 to 132 s each on 16 vCPUs (AMD EPYC).", "optB88-vdW single point on a slab, with a search for lower electronic states, 2 runs (66 to 70 atoms): 31 to 43 s each on 16 vCPUs (AMD EPYC).", "RPBE single point on a slab, with a search for lower electronic states, 2 runs (66 to 70 atoms): 29 to 38 s each on 16 vCPUs (AMD EPYC).", "rev-vdW-DF2 force constants of an adsorbate by finite differences in the DFT code (70 atoms): 473 s on 16 vCPUs (Intel Xeon)."]}